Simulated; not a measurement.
{"formula": "Cu14AuAs", "space_group": "Amm2", "property": "electric field gradients and quadrupole couplings", "method": {"name": "r²SCAN", "program": "dft", "known_error": "These runs use's own PAW data, which differ from the ground state's."}, "notes": ["The gradients are for atoms at rest. Vzz is the tensor's principal value of largest size. A coupling is the size of eQVzz/h, for the isotope's tabulated quadrupole moment Q (Stone, IAEA, INDC(NDS)-0833, 2021). A site's number counts its element's sites in the structure's order.", "Spin–orbit coupling is left out, which can move the gradients at and beside Au. In our tests it moved some heavy elements' by next to nothing, and Bi's in Bi₂Se₃ by over half."], "caution": "Some of these results are doubtful; see the notes after them.", "values": {"sites": {"Cu1": {"Vzz_1e21_V_per_m2": -0.71, "asymmetry": 0.53, "isotope": "63Cu", "quadrupole_coupling_size_MHz": 3.76, "highest_NQR_line_MHz": 1.96}, "Cu2": {"Vzz_1e21_V_per_m2": -0.6, "asymmetry": 0.62, "isotope": "63Cu", "quadrupole_coupling_size_MHz": 3.19, "highest_NQR_line_MHz": 1.7}, "Cu3": {"Vzz_1e21_V_per_m2": -0.97, "asymmetry": 0.28, "isotope": "63Cu", "quadrupole_coupling_size_MHz": 5.18, "highest_NQR_line_MHz": 2.63}, "Cu4": {"Vzz_1e21_V_per_m2": -0.87, "asymmetry": 0.95, "isotope": "63Cu", "quadrupole_coupling_size_MHz": 4.63, "highest_NQR_line_MHz": 2.65}, "Cu5": {"Vzz_1e21_V_per_m2": null}, "Cu6": {"Vzz_1e21_V_per_m2": -3.27, "asymmetry": 0.63, "isotope": "63Cu", "quadrupole_coupling_size_MHz": 17.4, "highest_NQR_line_MHz": 9.26}, "Cu7": {"Vzz_1e21_V_per_m2": -1.42, "asymmetry": 0.88, "isotope": "63Cu", "quadrupole_coupling_size_MHz": 7.54, "highest_NQR_line_MHz": 4.23}, "Au": {"Vzz_1e21_V_per_m2": -13.2, "asymmetry": 0.94, "Vzz_axis": "along c", "isotope": "197Au", "quadrupole_coupling_size_MHz": 174, "highest_NQR_line_MHz": 99.1}, "As": {"Vzz_1e21_V_per_m2": 6.64, "asymmetry": 0.28, "isotope": "75As", "quadrupole_coupling_size_MHz": 49.9, "highest_NQR_line_MHz": 25.3}}}, "structure": {"cell": {"a": 8.41, "b": 5.256, "c": 8.866}, "sites": [["Cu", "2a", 0, 0, 0], ["Cu", "2a", 0, 0, 0.5001], ["Cu", "4c", 0.24, 0, 0.1683], ["Cu", "4c", 0.2455, 0, 0.6676], ["Cu", "4d", 0, 0.2476, 0.7488], ["Cu", "4e", 0.5, 0.2466, 0.0866], ["Cu", "8f", 0.2386, 0.2482, 0.9219], ["Au", "2b", 0.5, 0, 0.3383], ["As", "2b", 0.5, 0, 0.8345]], "relaxed_in": "r²SCAN", "starting_structure": "a calculated one from the Alexandria database"}, "ground_state": {"method": "r²SCAN", "program": "dft", "energy_above_hull_meV_per_atom": 58, "magnetic_order": "none"}, "notes_on_the_results": {"notes": ["In 10²¹ V/m², Vzz comes out as +0.34 (asymmetry 0.60) at Cu5. That isn't given as a value, since it changes much with the k-points.", "At Au, a coarser mesh of k-points changes the gradient by 10%.", "By Löwdin's projections in the DFT code, Au's d orbitals hold 9.68 electrons, and dxy + dx²−y² − (dxz + dyz)/2 − dz² is −0.02, with z along the axis of Vzz. These counts move charge from anions to cations, so they compare only between sites with like neighbours, and to about 0.03 electron. A positive imbalance makes Vzz more positive, but uneven p orbitals, which aren't counted, often outweigh it.", "The gradient at Au is less sure than the known error says. Those of linear gold(I) were 11 to 38% too small, and those of square-planar gold(III) up to 1.9 mm/s off, most of all where the measured one is near zero.", "At Cu1, Cu2, Cu3, Cu4, Cu6, Cu7 and As, a coarser mesh of k-points may change the gradient by up to a quarter, or by 0.04 × 10²¹ V/m² where it is small.", "Where the asymmetry is near 1, Vzz's sign and axis say little."]}, "run_times": {"this_property": ["r²SCAN single point with electric field gradients (16 atoms, 960 k-points): 4.6 min on 4 vCPUs (Intel Xeon).", "r²SCAN single point with electric field gradients on a coarser k-mesh as a check (16 atoms, 500 k-points): 2.1 min on 4 vCPUs (Intel Xeon).", "r²SCAN single point (16 atoms, 1,080 k-points): 1.7 min on 16 vCPUs (Intel Xeon).", "Together these used 54 vCPU-minutes."]}}